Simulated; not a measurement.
{"formula": "La4Ir2Se", "space_group": "R-3m", "property": "Bader charges", "method": {"name": "r²SCAN+rVV10, with Bader's analysis of the density", "program": "our DFT code", "known_error": "In our tests on over 100 crystals, our DFT code's and VASP's mean charges of an element differed by 0.01 e in the median, and by about 0.3 e at most, in perchlorates, where our DFT code's match a calculation with all the electrons."}, "notes": ["Sites are numbered by element in the order of the structure's list, and are given only where an element's atoms differ by 0.05 e or more.", "A Bader charge is not an oxidation state: in a salt it's usually smaller, and in an alloy it also counts how the atoms share the space.", "Our own script averages the atoms' charges, and gives any maximum of the density on a bond between two like atoms of a non-metal or metalloid to those atoms.", "Electrons between the atoms, as in an electride, count as an atom's unless the density has a maximum there.", "The values leave out spin–orbit coupling."], "values": {"mean_charges_e": {"La": 1.29, "Ir": -1.92, "Se": -1.34}, "charges_of_unlike_sites_e": {"La1": 1.01, "La2": 1.58}, "mean_basin_volumes_Å3": {"La": 27.2, "Ir": 33.5, "Se": 34.0}}, "structure": {"cell": {"a": 4.21, "c": 40.967}, "sites": [["La", "6c", 0, 0, 0.1246], ["La", "6c", 0, 0, 0.2846], ["Ir", "6c", 0, 0, 0.4228], ["Se", "3a", 0, 0, 0]], "relaxed_in": "r²SCAN+rVV10", "starting_structure": "a calculated one from the Alexandria database"}, "ground_state": {"method": "r²SCAN+rVV10", "program": "our DFT code", "energy_above_hull_meV_per_atom": 27, "magnetic_order": "none"}, "run_times": {"this_property": ["Our DFT code, r²SCAN+rVV10 single point with Bader charges (7 atoms, 432 k-points): 30 s on 4 vCPUs (AMD EPYC)."]}}